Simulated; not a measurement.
{"material": "Au₃Zn on ZnO(000-1)", "family": "contacts to zinc oxide and gallium oxide", "design": {"semiconductor": "ZnO", "face": "(000-1)", "contact": "Au3Zn"}, "name": "Au₃Zn on ZnO(000-1)", "semiconductor": "ZnO", "semiconductor_face": "(000-1)", "contact": "Au3Zn", "contact_structure": "relaxed from COD 1510522", "contact_space_group": "Cmce", "spin": "none, so any magnetic order is left out", "terminating_element": null, "segregated_element": null, "method": "Periodic cells of alternating semiconductor and contact, each with two interfaces and its own orientation of the contact, which takes the strain. The learned potential PET-MAD chose each cell's endings and arrangement. Our DFT code then relaxed all but the semiconductor's middle in r²SCAN (PAW, 480 eV). A barrier joins r²SCAN's Fermi level to the bulk's HSE06 band edges through the electrostatic potential in that middle, with spin–orbit coupling in the valence edge. It is the named face's, and the interface energy is the mean of that face's and the opposite one's. The interface energy is against the bulk semiconductor and the strained contact, whose strain energy is the learned potential's, at the chemical potentials given, which are in the middle of any range that is left free, and against the pure element for any added atoms. That with no reservoir has each cell at the potentials that favour it least, of those that the two crystals allow. A relaxation has settled once its forces are under 0.12 eV/Å and the next step promises under 0.03 eV, or once they are under 0.35 eV/Å and two steps have gained under 0.03 eV.", "check_against_measurements": {"summary": "This method failed its comparison with measurements on such contacts. Against published electron barriers of 28 contacts on ZnO and β-Ga₂O₃, it was 0.57 eV off (root mean square), and 0.28 eV too low on average. The difference between two contacts was 0.75 eV off, which is worse than the 0.25 eV of predicting none, as it makes barriers vary with the metal far more than measured ones do. Compounds and interface energies are unchecked. That comparison came before the search was made to favour stoichiometric faces, and a rerun of most of its cases was still worse than predicting none. The calculated gaps of ZnO and β-Ga₂O₃ are only 2.50 and 4.19 eV, against a measured 3.35 (as quoted in Allen's thesis, University of Canterbury, 2008) and 4.88 (as quoted by Mock et al., Physical Review B 96, 245205, 2017), so hole barriers are probably too low. So these values are this method's, and aren't known to be a real contact's.", "properties": {}}, "notes": ["with one cell, the barrier is that of the arrangement found, and another search could give a different one", "on this polar face the barrier is rough, as the potential's slope in the semiconductor's middle is followed in a straight line to the face", "every interface is clean and at 0 K; the search lets the outer 3 to 4 Å of each crystal mix, which for a reactive metal can take up most or all of the contact, as that may be only 11 Å thick", "the search is short and can miss the lowest arrangement, and the barriers have no image lowering or band bending", "the k-mesh is shifted to leave out the zone's centre, so states at a band's very edge aren't sampled; a negative barrier means that the Fermi level lies in the band, and its size is rough", "VASP supplied the band edges' small steps from the k-mesh to the true extrema, and the spin–orbit shift", "in choosing the cells, any more or less O than a stoichiometric face has was priced at whichever end of the semiconductor's range of chemical potentials favours it least", "the search could add or remove outer atoms, so the element that meets the contact needn't be the one that usually ends this face"], "electron_barrier_eV": 1.45, "hole_barrier_eV": 1.05, "hse06_band_gap_eV": 2.5, "interface_energy_J_per_m2": 1.06, "interface_energy_with_no_reservoir_J_per_m2": 1.16, "values_are": "means over the cells", "cells_without_a_result": 0, "barrier_standard_error_eV": 0.27, "barrier_standard_error_is": "from the 0.27 eV by which such a contact's cells usually scatter", "chemical_potentials_against_the_elements_eV": {"Zn": -0.31, "O": -2.97, "Au": -0.1}, "cells": [{"contact_face": "(001)", "contact_strains_percent": [-1.1, -2.5], "area_angstrom2": 45.4, "formula": "Au30O45Zn57", "electron_barrier_eV": 1.45, "hole_barrier_eV": 1.05, "interface_energy_J_per_m2": 1.06, "rough_electron_barrier_at_the_opposite_face_eV": -0.1, "k_mesh": [6, 4, 1], "largest_force_eV_per_angstrom": 0.066, "relaxation_settled": true, "thickest_mixed_layer_angstrom": 0.0, "contact_atoms": 42, "contact_atoms_over_3.6_angstrom_from_the_semiconductors": 30, "structure_from_the_learned_potential": {"lattice_angstrom": [[4.858, 2.805, 0.0], [-6.478, 5.61, 0.0], [1.643, -0.71, 39.592]], "species": ["Zn", "Au", "Zn", "Au", "Au", "Au", "Au", "Au", "Au", "Zn", "Zn", "O", "O", "Zn", "Zn", "Zn", "Zn", "O", "Zn", "O", "O", "Zn", "O", "Zn", "O", "Zn", "O", "O", "O", "Zn", "Zn", "Zn", "Zn", "Zn", "Zn", "Zn", "O", "O", "O", "O", "O", "Zn", "Zn", "Zn", "Zn", "Zn", "O", "O", "O", "O", "O", "Zn", "Zn", "Zn", "Zn", "Zn", "O", "O", "O", "O", "O", "Zn", "Zn", "Zn", "Zn", "Zn", "O", "O", "O", "O", "O", "Zn", "Zn", "Zn", "Zn", "Zn", "O", "O", "O", "O", "O", "Zn", "Zn", "Zn", "Zn", "Zn", "O", "O", "O", "O", "O", "Zn", "Zn", "Zn", "Zn", "Zn", "O", "O", "O", "O", "O", "Zn", "Zn", "Au", "Au", "Au", "Au", "Au", "Zn", "Au", "Zn", "Au", "Au", "Au", "Au", "Au", "Au", "Zn", "Zn", "Au", "Au", "Au", "Au", "Au", "Zn", "Au", "Zn", "Au", "Au", "Au", "Au", "Au"], "cartesian_positions_angstrom": [[-1.683, 3.883, -15.418], [0.163, 0.492, -15.466], [2.497, 2.257, -15.411], [0.486, 5.544, -15.464], [-3.689, 5.378, -14.548], [1.146, 3.472, -13.328], [-1.304, 2.106, -13.332], [-2.696, 7.598, -12.993], [-1.275, 5.131, -12.996], [1.053, 0.862, -12.981], [-3.611, 3.332, -12.979], [-4.84, 6.532, -10.193], [-3.252, 3.778, -10.195], [-1.597, 2.828, -10.786], [1.644, 2.829, -10.792], [4.817, 2.788, -10.705], [-0.046, 5.596, -10.712], [3.223, 3.779, -10.084], [-3.154, 5.67, -10.882], [0.017, 3.724, -10.088], [-1.613, 6.559, -10.004], [3.232, 3.758, -8.096], [-3.253, 5.608, -7.516], [0.007, 3.736, -8.1], [0.023, 5.613, -7.515], [-1.62, 6.55, -8.036], [1.626, 2.793, -7.521], [-1.633, 2.829, -7.524], [0.008, 0.028, -7.518], [-4.849, 6.546, -8.161], [-3.24, 3.758, -8.162], [-3.246, 5.61, -5.522], [-1.624, 2.812, -5.528], [0.008, 5.613, -5.519], [0.002, 0.011, -5.521], [1.62, 2.802, -5.527], [1.62, 0.94, -4.91], [-3.236, 3.746, -4.911], [-1.619, 6.548, -4.923], [3.236, 3.747, -4.92], [0.001, 3.741, -4.92], [1.619, 0.935, -2.929], [-3.239, 3.74, -2.929], [-1.619, 6.545, -2.929], [3.239, 3.74, -2.929], [0.0, 3.74, -2.929], [-3.239, 5.61, -2.296], [-1.619, 2.805, -2.296], [0.0, 5.61, -2.296], [0.0, 0.0, -2.296], [1.619, 2.805, -2.296], [-3.239, 5.61, -0.316], [-1.619, 2.805, -0.316], [0.0, 5.61, -0.316], [0.0, 0.0, -0.316], [1.619, 2.805, -0.316], [1.619, 0.935, 0.316], [-3.239, 3.74, 0.316], [-1.619, 6.545, 0.316], [3.239, 3.74, 0.316], [0.0, 3.74, 0.316], [1.619, 0.935, 2.296], [-3.239, 3.74, 2.296], [-1.619, 6.545, 2.296], [3.239, 3.74, 2.296], [0.0, 3.74, 2.296], [-3.239, 5.61, 2.929], [-1.619, 2.805, 2.929], [0.0, 5.61, 2.929], [0.0, 0.0, 2.929], [1.619, 2.805, 2.929], [-3.243, 5.598, 4.917], [-1.617, 2.802, 4.916], [0.004, 5.596, 4.909], [-0.007, 0.0, 4.912], [1.614, 2.808, 4.913], [1.617, 0.936, 5.514], [-3.241, 3.728, 5.534], [-1.614, 6.539, 5.504], [3.233, 3.739, 5.533], [-0.003, 3.736, 5.553], [-1.594, 6.537, 7.48], [-0.012, 3.727, 7.549], [1.619, 0.946, 7.496], [3.224, 3.74, 7.523], [-3.241, 3.705, 7.524], [-3.226, 5.607, 8.048], [-1.616, 8.405, 8.082], [-1.623, 2.795, 8.163], [1.612, 2.798, 8.156], [-0.012, 5.599, 8.173], [-3.203, 5.554, 10.001], [-0.034, 0.06, 10.051], [1.684, 2.784, 10.153], [-1.684, 2.755, 10.182], [0.016, 5.634, 10.168], [-3.246, 3.762, 10.695], [3.254, 3.721, 10.734], [-4.832, 6.488, 10.634], [0.004, 3.723, 10.757], [-1.657, 6.573, 10.737], [0.067, 3.574, 12.619], [-2.024, 6.894, 12.58], [-4.501, 5.5, 12.641], [-2.209, 4.383, 13.68], [-0.358, 1.081, 13.666], [2.161, 2.463, 13.727], [0.196, 5.925, 14.037], [2.377, 4.726, 15.081], [-2.186, 6.85, 15.34], [-4.728, 5.642, 15.27], [-0.155, 3.478, 15.34], [-2.784, 4.228, 16.513], [-0.395, 0.971, 16.72], [2.05, 2.357, 16.75], [-0.328, 5.658, 17.181], [2.201, 4.848, 18.28], [-2.332, 7.09, 18.218], [-0.094, 3.206, 18.219], [-4.625, 5.436, 18.275], [-2.05, 4.664, 19.361], [2.023, 2.333, 19.737], [-0.406, 0.932, 19.733], [0.368, 6.055, 20.116], [-4.778, 5.694, 21.229], [-2.196, 6.848, 21.208], [2.339, 4.589, 21.227], [-0.231, 3.442, 21.203], [-2.781, 4.24, 22.241], [-0.403, 0.958, 22.774], [2.043, 2.332, 22.774], [-0.342, 5.648, 22.986]]}, "structure_relaxed_in_r2scan": {"lattice_angstrom": [[4.858, 2.805, 0.0], [-6.478, 5.61, 0.0], [1.676, -0.697, 39.571]], "species": ["Zn", "Au", "Zn", "Au", "Au", "Au", "Au", "Au", "Au", "Zn", "Zn", "O", "O", "Zn", "Zn", "Zn", "Zn", "O", "Zn", "O", "O", "Zn", "O", "Zn", "O", "Zn", "O", "O", "O", "Zn", "Zn", "Zn", "Zn", "Zn", "Zn", "Zn", "O", "O", "O", "O", "O", "Zn", "Zn", "Zn", "Zn", "Zn", "O", "O", "O", "O", "O", "Zn", "Zn", "Zn", "Zn", "Zn", "O", "O", "O", "O", "O", "Zn", "Zn", "Zn", "Zn", "Zn", "O", "O", "O", "O", "O", "Zn", "Zn", "Zn", "Zn", "Zn", "O", "O", "O", "O", "O", "Zn", "Zn", "Zn", "Zn", "Zn", "O", "O", "O", "O", "O", "Zn", "Zn", "Zn", "Zn", "Zn", "O", "O", "O", "O", "O", "Zn", "Zn", "Au", "Au", "Au", "Au", "Au", "Zn", "Au", "Zn", "Au", "Au", "Au", "Au", "Au", "Au", "Zn", "Zn", "Au", "Au", "Au", "Au", "Au", "Zn", "Au", "Zn", "Au", "Au", "Au", "Au", "Au"], "cartesian_positions_angstrom": [[-1.703, 3.876, -15.438], [0.142, 0.465, -15.482], [2.466, 2.261, -15.414], [0.459, 5.545, -15.5], [-3.716, 5.368, -14.558], [1.114, 3.476, -13.307], [-1.322, 2.072, -13.32], [-2.766, 7.564, -12.964], [-1.3, 5.1, -12.98], [1.014, 0.85, -13.015], [-3.634, 3.311, -13.021], [-4.819, 6.538, -10.2], [-3.23, 3.791, -10.2], [-1.575, 2.843, -10.799], [1.667, 2.838, -10.796], [4.833, 2.794, -10.721], [-0.026, 5.608, -10.727], [3.243, 3.794, -10.084], [-3.125, 5.683, -10.883], [0.04, 3.731, -10.088], [-1.585, 6.572, -9.999], [3.241, 3.765, -8.108], [-3.248, 5.611, -7.509], [0.017, 3.74, -8.111], [0.036, 5.616, -7.508], [-1.61, 6.556, -8.045], [1.636, 2.793, -7.516], [-1.627, 2.837, -7.516], [0.018, 0.037, -7.509], [-4.839, 6.548, -8.181], [-3.232, 3.764, -8.181], [-3.243, 5.612, -5.526], [-1.621, 2.816, -5.531], [0.014, 5.614, -5.523], [0.006, 0.015, -5.523], [1.625, 2.804, -5.531], [1.624, 0.941, -4.904], [-3.234, 3.748, -4.904], [-1.616, 6.55, -4.922], [3.239, 3.749, -4.915], [0.005, 3.742, -4.915], [1.619, 0.935, -2.929], [-3.239, 3.74, -2.929], [-1.619, 6.545, -2.929], [3.239, 3.74, -2.929], [0.0, 3.74, -2.929], [-3.239, 5.61, -2.296], [-1.619, 2.805, -2.296], [0.0, 5.61, -2.296], [0.0, 0.0, -2.296], [1.619, 2.805, -2.296], [-3.239, 5.61, -0.316], [-1.619, 2.805, -0.316], [0.0, 5.61, -0.316], [0.0, 0.0, -0.316], [1.619, 2.805, -0.316], [1.619, 0.935, 0.316], [-3.239, 3.74, 0.316], [-1.619, 6.545, 0.316], [3.239, 3.74, 0.316], [0.0, 3.74, 0.316], [1.619, 0.935, 2.296], [-3.239, 3.74, 2.296], [-1.619, 6.545, 2.296], [3.239, 3.74, 2.296], [0.0, 3.74, 2.296], [-3.239, 5.61, 2.929], [-1.619, 2.805, 2.929], [0.0, 5.61, 2.929], [0.0, 0.0, 2.929], [1.619, 2.805, 2.929], [-3.241, 5.598, 4.92], [-1.616, 2.805, 4.919], [0.006, 5.596, 4.911], [-0.006, 0.003, 4.916], [1.614, 2.81, 4.916], [1.619, 0.938, 5.51], [-3.241, 3.728, 5.535], [-1.613, 6.539, 5.498], [3.233, 3.741, 5.532], [-0.002, 3.736, 5.552], [-1.591, 6.539, 7.475], [-0.012, 3.73, 7.551], [1.622, 0.95, 7.496], [3.222, 3.745, 7.524], [-3.242, 3.705, 7.527], [-3.222, 5.608, 8.041], [-1.616, 8.407, 8.07], [-1.622, 2.797, 8.164], [1.613, 2.8, 8.155], [-0.013, 5.601, 8.176], [-3.194, 5.56, 9.997], [-0.034, 0.072, 10.04], [1.688, 2.784, 10.16], [-1.686, 2.763, 10.189], [0.016, 5.644, 10.177], [-3.246, 3.77, 10.697], [3.256, 3.727, 10.73], [-4.828, 6.486, 10.619], [0.008, 3.728, 10.76], [-1.658, 6.59, 10.738], [0.053, 3.578, 12.629], [-2.023, 6.905, 12.587], [-4.503, 5.531, 12.641], [-2.195, 4.423, 13.689], [-0.362, 1.096, 13.652], [2.162, 2.473, 13.736], [0.212, 5.927, 14.004], [2.388, 4.744, 15.055], [-2.185, 6.855, 15.348], [-4.731, 5.631, 15.272], [-0.136, 3.48, 15.357], [-2.812, 4.192, 16.502], [-0.401, 0.962, 16.734], [2.051, 2.335, 16.768], [-0.351, 5.642, 17.2], [2.19, 4.833, 18.286], [-2.332, 7.079, 18.23], [-0.105, 3.196, 18.223], [-4.627, 5.418, 18.269], [-2.058, 4.644, 19.357], [2.033, 2.318, 19.722], [-0.397, 0.926, 19.728], [0.364, 6.053, 20.113], [-4.778, 5.688, 21.224], [-2.197, 6.849, 21.172], [2.336, 4.577, 21.211], [-0.223, 3.431, 21.15], [-2.771, 4.241, 22.211], [-0.404, 0.962, 22.762], [2.043, 2.333, 22.769], [-0.354, 5.642, 22.948]]}}], "notes_on_the_results": {"notes": ["the search could add or remove atoms at the chemical potentials given, as if from a reservoir, and the interface energy includes what that gained; had the two crystals been their only source, with pure elements left over, the same cells would give 1.16 J/m², or less if those elements reacted in turn"]}, "run_times": ["structure search with the learned potential PET-MAD (132 atoms): 670 s on 16 vCPUs (AMD EPYC).", "r²SCAN relaxation in our DFT code (132 atoms): 143 s on 16 vCPUs (Intel Xeon).", "r²SCAN single point in our DFT code (132 atoms): 1,049 s on 16 vCPUs (Intel Xeon)."]}